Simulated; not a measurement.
{"formula": "Mn3ZnCN", "space_group": "P-3m1", "property": "magnetic ground state among collinear orders", "method": {"name": "r²SCAN", "program": "dft", "known_error": "On metals of V to Ni other than oxides and halides in our tests, it told rightly whether a magnet has a net moment or is an antiferromagnet in 82 of 96, made strong magnets' net moments 14% too large on average, and gave moments to 13 of 22 that have no magnetic order. Its competing phases and elements may have used any of our builds. Put on one zero, their energies agreed within 0.13 meV per atom in nine of ten, but about one magnetic run in fifty ended in another state."}, "notes": ["The moments are spins alone, and a site's is that within a sphere whose radius is about 0.4 of its atom's shortest bond.", "A label such as Mn1 counts that element's sites, in the structure's order.", "Plain r²SCAN's moments in the antiferromagnetic metals that we tested were about right where the measured ones are large, but 1 to 2 μB too high where those are about 2 μB or less. Plain r²SCAN also gives moments, small or large, to many metals that have no magnetic order.", "r²SCAN's large moments on Mn made several metals' volumes over 5% too large in our tests."], "caution": "Some of these results are doubtful; see the notes after them.", "values": {"magnetic_order": "antiferromagnetic", "kind_of_order_is_decided_in_this_method": true, "net_moment_μB_per_formula_unit": 0.0, "site_moments_μB": {"Mn1": [2.44, -2.44], "Mn2": [3.02, -3.02], "Mn3": [2.39, -2.39], "Mn4": [3.14, -3.14], "Zn": [0.03, -0.03], "C": [0.05, -0.05]}, "list_of_orders": [{"order": "the ground state's order (spins opposed in 1/3 of the Mn1–Mn3 pairs at 2.79 Å, 2/3 of the Mn2–Mn4 pairs at 2.92 Å, none at 4.12 Å and none of the Mn3–Mn4 pairs at 4.21 Å)", "energy_meV_per_magnetic_atom": -77}, {"order": "spins opposed in 2/3 of the Mn1–Mn3 pairs at 2.79 Å, 2/3 of the Mn2–Mn4 pairs at 2.92 Å, none at 4.12 Å and none of the Mn3–Mn4 pairs at 4.21 Å", "energy_meV_per_magnetic_atom": -67}, {"order": "spins opposed in 1/3 of the Mn1–Mn3 pairs at 2.79 Å, 2/3 of the Mn2–Mn4 pairs at 2.92 Å, none at 4.12 Å and all of the Mn3–Mn4 pairs at 4.21 Å", "energy_meV_per_magnetic_atom": -52}, {"order": "parallel spins", "energy_meV_per_magnetic_atom": 0}, {"order": "spins opposed in 1/3 of the Mn1–Mn3 pairs at 2.79 Å, 1/3 of the Mn2–Mn4 pairs at 2.92 Å, all at 4.12 Å and none of the Mn3–Mn4 pairs at 4.21 Å", "energy_meV_per_magnetic_atom": 10.3}]}, "structure": {"cell": {"a": 2.893, "c": 17.762}, "sites": [["Mn", "1a", 0, 0, 0], ["Mn", "1b", 0, 0, 0.5], ["Mn", "2d", "1/3", "2/3", 0.1284], ["Mn", "2d", "1/3", "2/3", 0.3665], ["Zn", "2c", 0, 0, 0.2464], ["C", "2d", "1/3", "2/3", 0.9296], ["N", "2d", "1/3", "2/3", 0.5688]], "relaxed_in": "r²SCAN", "starting_structure": "a calculated one from the Open Quantum Materials Database"}, "ground_state": {"method": "r²SCAN", "program": "dft", "energy_above_hull_meV_per_atom": 70}, "notes_on_the_results": {"notes": ["By their coarse meshes of k-points, the list's energies can be several meV off.", "Spins are opposed in 1/3 of the Mn1–Mn3 pairs at 2.83 Å and in 2/3 of the Mn1–Mn1 pairs at 2.89 Å. The pairs that N bridges at over 140° are Mn–N–Mn at 4.10 Å (178°), all parallel.", "This is the lowest state found from 32 collinear starts. The list's distances and energies, per Mn, are from rougher runs with fewer k-points, on the structure relaxed from parallel spins. With the two compared states relaxed and with the full k-points, this state lies 112 meV per Mn below parallel spins. The list leaves out further states, from −49 up.", "In its magnetic order, a distortion strains the crystal by up to 2.2% and shifts atoms by up to 0.05 Å, which is averaged out in the structure that is given. Before that averaging, Mn4 has 3 N (1 at 1.97 and 2 at 2.05 Å); Mn2 has 6 N (2 at 2.02 and 4 at 2.09 Å)."]}}